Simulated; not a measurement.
{"formula": "V12Au3Ge", "space_group": "Pmmm", "property": "plasma frequency and Fermi velocity", "method": {"name": "r²SCAN", "program": "The DFT code and BoltzTraP2 26.3.1", "known_error": "In our tests on 28 metals, its plasma frequencies missed the measured ones by 13% in the median and were mostly too high, most of all in the magnets Fe and FeSn, at 1.7 and 2.6 times the measured."}, "notes": ["BoltzTraP2 interpolated the bands from 3530 irreducible k-points. The sums over the Fermi surface are at 300 K, without spin–orbit coupling, averaged over magnetic domains. The plasma frequency is Drude's, unscreened. All electrons are taken to have one mean free path λ, which isn't calculated. Correlations that make electrons heavier are left out.", "These are the figures of the magnetic order that is given, and can change much with that order.", "The remaining notes are on the crystal's structure and ground state.", "r²SCAN can give a metal moments that are too large, or that the real one lacks, and can choose the wrong order."], "caution": "The crystal's structure or ground state is in some doubt; see the notes after the results.", "structure": {"cell": {"a": 4.862, "b": 4.852, "c": 9.715}, "sites": [["V", "2i", 0.2497, 0, 0], ["V", "2j", 0.2554, 0, 0.5], ["V", "2r", 0, 0.5, 0.1233], ["V", "2r", 0, 0.5, 0.3746], ["V", "4v", 0.5, 0.2517, 0.2554], ["Au", "1f", 0.5, 0.5, 0], ["Au", "2q", 0, 0, 0.25], ["Ge", "1h", 0.5, 0.5, 0.5]], "relaxed_in": "r²SCAN", "starting_structure": "a calculated one from the Alexandria database"}, "values": {"plasma_frequency_eV": 1.5, "rms_fermi_velocity_1e5_m_per_s": 1.19, "resistivity_times_mean_free_path_1e-16_ohm_m2": 29.3, "lowest_plasma_frequency_eV": 1.25, "highest_plasma_frequency_eV": 1.64, "resistivity_times_mean_free_path_along_best_axis_1e-16_ohm_m2": 26.0, "resistivity_times_mean_free_path_along_worst_axis_1e-16_ohm_m2": 37.6}, "ground_state": {"method": "r²SCAN", "program": "dft", "energy_above_hull_meV_per_atom": 5, "magnetic_order": "antiferromagnetic", "kind_of_order_is_decided_in_this_method": false}, "notes_on_the_results": {"notes": ["The plasma frequency is 1.64 eV along b, 1.58 along a and 1.25 along c, with a root mean square of 1.50. On their own k-mesh, these sums have 0.87 states per eV and atom at the Fermi level.", "The resistivity times λ is 26.0 × 10⁻¹⁶ Ω m² along b, 26.8 along a and 37.6 along c, with a harmonic mean of 29.3.", "The remaining notes are on the crystal's structure and ground state.", "The magnetic order is undecided, since the lowest states are too close to rank with confidence.", "In its magnetic order, a distortion strains the crystal by up to 0.2% and shifts atoms by up to 0.05 Å, which is averaged out in the structure that is given."]}, "run_times": {"this_property": ["r²SCAN single point with band energies, 14 runs (16 atoms, 384 k-points, spin-polarised): from 4.1 min (bands at 162 k-points) to 8.5 min (bands at 428 k-points) on 16 vCPUs (Intel Xeon), summing to 97 min.", "BoltzTraP2, band interpolation and Boltzmann transport, 3 runs (16 atoms, 20 bands): from 5 s (162 irreducible k-points) to 13 s (1,282 irreducible k-points) on 4 vCPUs, summing to 23 s.", "BoltzTraP2, band interpolation and Boltzmann transport (16 atoms, 20 bands, 3,530 irreducible k-points): 35 s on 32 vCPUs (Intel Xeon).", "Together these used 26 vCPU-hours."]}}